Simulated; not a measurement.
{"formula": "Zr3Rh4", "space_group": "R-3", "property": "phonon spectrum", "method": {"name": "harmonic phonons by finite displacements in r²SCAN", "program": "The DFT code for the forces and phonopy 4.13 for the interpolation, with our own scripts for the force constants and sums", "known_error": "In our tests on crystals that r²SCAN makes metals without moments, the entropy at 298 K was typically 2% from the measured one and at worst 13% too low (13 crystals), the highest optical frequency at Γ, without any longitudinal shift, typically 4% and at worst 14% (14), and the zone's boundary wasn't tested."}, "notes": ["The force constants are from frozen waves at 4 distinct wavevectors, on a superlattice that is at least 11 Å across. The softest waves were calculated again with more k-points.", "The electrons are smeared by 0.15 eV, which weakens any anomaly that comes from the Fermi surface.", "The sums over the modes are given whether or not the crystal survives to each temperature, and leave out anharmonicity, thermal expansion and the electrons' part.", "The k-points can move a metal's low modes far: in our tests a denser mesh raised one by half in one metal, and made a large imaginary one real in another.", "An instability that the Fermi surface causes between the calculated wavevectors could be missed, as could a weak one to a uniform strain.", "The Debye temperature is that of a Debye spectrum with the same mean frequency, and can lie far from the usual one, which rests on the sound waves.", "The dispersion's lines are in the reciprocal axes of the conventional cell, and run from Γ up to the wave that doubles the primitive cell. A point with * is interpolated, which is least sure for the lowest branches, and can make a real mode imaginary.", "Wavevectors q are in the reciprocal axes of the conventional cell. After ≡ comes the shortest equivalent one."], "values": {"has_imaginary_modes": false, "highest_frequency_cm-1": 225, "optical_frequencies_at_gamma_cm-1": [63, 63, 65, 81, 85, 85, 89, 89, 102, 102, 108, 111, 111, 111, 134, 134, 135, 137, 137, 144, 156, 161, 164, 164, 168, 170, 170, 179, 179, 182, 182, 193, 196, 196, 201, 213, 213, 216, 225], "frequencies_at_zone_boundary_cm-1": {"q = (0, 1/2, 1) ≡ (1/2, 1/2, 0)": [14, 23, 51, 60, 73, 74, 82, 83, 85, 95, 100, 105, 107, 113, 115, 115, 115, 118, 129, 129, 137, 141, 143, 151, 154, 159, 160, 164, 169, 173, 177, 177, 184, 192, 194, 198, 204, 205, 207, 211, 216, 222], "q = (1/2, 0, 1/2)": [32, 48, 65, 74, 82, 86, 89, 89, 101, 102, 107, 107, 115, 120, 122, 126, 127, 132, 138, 139, 141, 146, 149, 150, 156, 160, 166, 169, 170, 171, 172, 179, 181, 188, 189, 197, 201, 205, 207, 210, 221, 223], "q = (0, 0, 3/2) ≡ (0, 1, 1/2)": [62, 64, 64, 79, 79, 92, 92, 95, 98, 98, 109, 112, 112, 112, 118, 119, 119, 120, 120, 137, 144, 155, 155, 156, 163, 163, 169, 169, 173, 181, 181, 181, 181, 183, 183, 190, 201, 209, 214, 214, 217, 217]}, "dispersion_cm-1": {"(ζ, 0, 0)": {"ζ = 0": [0, 0, 0, 63, 63, 65, 81, 85, 85, 89, 89, 102, 102, 108, 111, 111, 111, 134, 134, 135, 137, 137, 144, 156, 161, 164, 164, 168, 170, 170, 179, 179, 182, 182, 193, 196, 196, 201, 213, 213, 216, 225], "ζ = 3/4*": [14, 26, 47, 64, 65, 74, 83, 85, 92, 95, 97, 98, 105, 110, 111, 117, 119, 120, 126, 130, 134, 146, 148, 153, 154, 157, 161, 164, 168, 171, 176, 176, 187, 188, 195, 196, 204, 204, 208, 214, 215, 222], "ζ = 3/2": [14, 23, 51, 60, 73, 74, 82, 83, 85, 95, 100, 105, 107, 113, 115, 115, 115, 118, 129, 129, 137, 141, 143, 151, 154, 159, 160, 164, 169, 173, 177, 177, 184, 192, 194, 198, 204, 205, 207, 211, 216, 222]}, "(ζ, ζ, 0)": {"ζ = 0": [0, 0, 0, 63, 63, 65, 81, 85, 85, 89, 89, 102, 102, 108, 111, 111, 111, 134, 134, 135, 137, 137, 144, 156, 161, 164, 164, 168, 170, 170, 179, 179, 182, 182, 193, 196, 196, 201, 213, 213, 216, 225], "ζ = 1/3*": [11, 33, 39, 64, 72, 76, 82, 84, 86, 91, 94, 96, 105, 111, 112, 114, 117, 118, 126, 131, 135, 140, 152, 154, 155, 160, 161, 164, 169, 174, 176, 177, 184, 188, 196, 198, 200, 203, 208, 212, 215, 224], "ζ = 1/2": [14, 23, 51, 60, 73, 74, 82, 83, 85, 95, 100, 105, 107, 113, 115, 115, 115, 118, 129, 129, 137, 141, 143, 151, 154, 159, 160, 164, 169, 173, 177, 177, 184, 192, 194, 198, 204, 205, 207, 211, 216, 222]}, "(0, 0, ζ)": {"ζ = 0": [0, 0, 0, 63, 63, 65, 81, 85, 85, 89, 89, 102, 102, 108, 111, 111, 111, 134, 134, 135, 137, 137, 144, 156, 161, 164, 164, 168, 170, 170, 179, 179, 182, 182, 193, 196, 196, 201, 213, 213, 216, 225], "ζ = 3/4*": [46, 46, 52, 66, 66, 89, 89, 92, 94, 94, 96, 110, 110, 110, 118, 121, 121, 129, 129, 138, 149, 149, 150, 151, 151, 158, 163, 163, 167, 170, 175, 175, 180, 184, 184, 203, 203, 204, 207, 216, 220, 220], "ζ = 3/2": [62, 64, 64, 79, 79, 92, 92, 95, 98, 98, 109, 112, 112, 112, 118, 119, 119, 120, 120, 137, 144, 155, 155, 156, 163, 163, 169, 169, 173, 181, 181, 181, 181, 183, 183, 190, 201, 209, 214, 214, 217, 217]}}, "density_of_states": {"bin_width_cm-1": 20, "percent_of_modes": [0, 2, 4, 7, 11, 14, 11, 12, 15, 10, 11, 2]}, "mean_frequency_cm-1": 139, "mean_frequency_by_element_cm-1": {"Zr": 154, "Rh": 128}, "debye_temperature_of_the_mean_frequency_K": 267, "widest_gap_cm-1": 0, "zero_point_energy_meV_per_atom": 25.9, "vibrational_free_energy_meV_per_atom": {"50 K": 25, "100 K": 20, "200 K": -2, "298 K": -36, "600 K": -182, "1000 K": -437}, "vibrational_entropy_J_per_K_mol_atoms": {"50 K": 4.5, "100 K": 13.8, "200 K": 28.1, "298 K": 37.5, "600 K": 54.5, "1000 K": 67.2}, "isochoric_heat_capacity_J_per_K_mol_atoms": {"50 K": 8.8, "100 K": 17.8, "200 K": 22.8, "298 K": 23.9, "600 K": 24.7, "1000 K": 24.8}, "isochoric_specific_heat_at_298_K_J_per_g_K": 0.244, "mean_on_site_force_constant_N_per_m": {"Zr": 142, "Rh": 112}, "rms_displacement_along_one_axis_at_298_K_Å": {"Zr": 0.092, "Rh": 0.098}, "rms_displacement_along_one_axis_at_0_K_Å": {"Zr": 0.039, "Rh": 0.04}, "rms_displacement_by_axis_at_298_K_Å": {"Zr": {"c": 0.101, "perpendicular to c": 0.087}, "Rh": {"c": 0.101, "perpendicular to c": 0.097}}}, "structure": {"cell": {"a": 12.176, "c": 5.569}, "sites": [["Zr", "18f", 0.038, 0.2153, 0.2273], ["Rh", "3a", 0, 0, 0], ["Rh", "3b", 0, 0, 0.5], ["Rh", "18f", 0.0432, 0.2522, 0.716]], "relaxed_in": "r²SCAN", "starting_structure": "a calculated one from the Materials Cloud three-dimensional crystals database, as copied in the data set Massive Atomic Diversity"}, "ground_state": {"method": "r²SCAN", "program": "dft", "energy_above_hull_meV_per_atom": 0, "magnetic_order": "none"}, "notes_on_the_results": {"notes": ["The zone's boundary is listed only where a wave doubles the cell. The softest mode there has 61% of its kinetic energy on Rh and 39% on Zr, and moves the atoms mostly along c.", "The spectrum has no gap wider than 6 cm⁻¹."]}, "run_times": {"this_property": ["r²SCAN single point, 96 runs: from 51 s (14 atoms, 352 k-points) to 8.9 min (28 atoms, 512 k-points) on 16 vCPUs, summing to 6.0 h.", "phonopy, phonon spectrum and thermal properties from given force constants (14 atoms): 2 s on 4 vCPUs (AMD EPYC).", "phonopy, phonon density of states from given force constants (14 atoms): 1 s on 4 vCPUs (AMD EPYC).", "phonopy, phonon dispersion from given force constants (14 atoms): 2 s on 4 vCPUs (AMD EPYC).", "Together these used 96 vCPU-hours."]}}